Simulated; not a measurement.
{"formula": "CsMnIO6", "space_group": "P312", "property": "magnetocrystalline anisotropy and orbital moments", "method": {"name": "r²SCAN with spin–orbit coupling, in the projected form, by second variation", "program": "dft", "known_error": "On insulators with first-row d³ or high-spin d⁵ ions in our tests, it missed the measured anisotropy by up to 0.35 meV per magnetic atom. On eight of those in the DFT code, second variation missed by up to 0.13 meV, which was half of that crystal's measured value, and gave the wrong sign for one with a tiny anisotropy. r²SCAN has no unique form for spins that can tilt. On 60 random magnets with small cells, in the DFT code but with older PAW data and coarser k-meshes, the spin–orbit part in its multicollinear form, which we trust less, differed from the projected form's by a median of 21%, and had the other sign for 6. In the projected form, second variation came within 10% of self-consistent runs for 56 of the 58 of those that had both."}, "notes": ["These values belong to the calculated collinear order, which may well not be the real one, and another order would have others.", "The anisotropy is for 0 K, and includes the dipolar energy. We haven't tested the orbital moments against measurements.", "The remaining notes are on the crystal's structure and ground state.", "r²SCAN can choose the wrong magnetic order, or give one to a crystal that really has none."], "caution": "The crystal's structure or ground state is in some doubt; see the notes after the results.", "values": {"anisotropy_constant_MJ_per_m3": 0.071, "anisotropy_energy_meV_per_magnetic_atom": 0.067, "easy_axis": "[0.04 0 1]", "hard_axis": "[120]", "direction_is_clear_of_the_known_error": false, "orbital_moments_μB": {"spins along [0.04 0 1]": {"Mn": -0.015}, "spins along [1 0 −0.02]": {"Mn": -0.014}}}, "structure": {"cell": {"a": 5.039, "c": 6.857}, "sites": [["Cs", "1a", 0, 0, 0], ["Mn", "1d", "1/3", "2/3", 0.5], ["I", "1f", "2/3", "1/3", 0.5], ["O", "6l", 0.3821, 0.0019, 0.6549]], "relaxed_in": "r²SCAN", "starting_structure": "a calculated one, made by putting other elements into a structure from the Materials Project or the Crystallography Open Database and relaxing it with the learned potential PET-OMat"}, "ground_state": {"method": "r²SCAN", "program": "dft", "energy_above_hull_meV_per_atom": 0, "magnetic_order": "antiferromagnetic"}, "notes_on_the_results": {"notes": ["In the calculated order, spins are opposed in 2/3 of the Mn–Mn pairs at 5.04 Å and in none at 6.86 Å. The real crystal's pattern can be another.", "Spin–orbit coupling is added to the collinear state by second variation. In r²SCAN the spin moments within atomic spheres are Mn ±2.48 μB. Without spin–orbit coupling, and on a rough k-mesh, the gap is about 2.5 eV.", "The easiest direction comes out as [0.04 0 1]. Spins along [1 0 −0.02] cost 0.067 meV per magnetic atom more, and along [120], the hardest, 0.089. The barrier between the first two is K = 0.071 MJ/m³. In our tests on insulators semilocal functionals have missed by as much as this K, so which direction is easiest is in some doubt. The order has less symmetry than the crystal, and this is for the domain whose spins are reversed by the shortest step along [110] and kept by that along a.", "In meV per magnetic atom, the energy along [1 0 −0.02] less that along [0.04 0 1] is made of +0.070 from spin–orbit coupling in second variation and −0.003 from the dipolar fields between the atoms (without a sample's shape). Half the change in each element's spin–orbit energy is Cs −0.005, Mn +0.041, I +0.026, O +0.009. That splits what two elements cause together equally between them, and would add up to the first part if second order were exact.", "Orbital moments are means over a site's atoms, projected on orthogonalised (Löwdin) atomic orbitals, in second variation, and positive where parallel to the atom's spin.", "The dipolar part is summed over the spin density of the run without spin–orbit coupling. It leaves out each atom's field on itself, taking an atom to be all the points that lie nearest to it. With touching spheres as the atoms, it would be +0.000 meV per magnetic atom, in place of −0.003.", "In its projected form, r²SCAN sees the spin density only along the direction that is being tested, so a tilt of the spins away from that direction has no exchange field.", "The finest k-mesh has 360 points, with a smearing of 0.05 eV. The directions are compared by their free energies at that smearing. The PAW data and the cutoff, of 594 eV, are the defaults of the DFT code.", "The remaining notes are on the crystal's structure and ground state.", "Without a U, the gap in r²SCAN of a compound with moments on an open d shell can be several times too narrow."]}, "run_times": {"this_property": ["r²SCAN single point (18 atoms, 45 k-points, spin-polarised): 20 s on 4 vCPUs (Intel Xeon).", "NumPy and SciPy, dipolar sum over the spin density: 8 s on 4 vCPUs (Intel Xeon).", "r²SCAN single point with force-theorem magnetic anisotropy, continued from the converged state (18 atoms, 45 k-points, 360-point k-mesh for the non-self-consistent bands, spin-polarised): 6.5 min on 4 vCPUs (Intel Xeon).", "Together these used 28 vCPU-minutes."]}}